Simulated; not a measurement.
{"formula": "Si2(CN2)N2", "space_group": "Aea2", "property": "point defect", "of": {"defect": "Mo on C's site"}, "method": {"name": "r²SCAN supercell at one k-point, searched from several starting structures in PBEsol, corrected for its size, and set against HSE06's band edges", "program": "VASP 6.6.1, with our DFT code for the band edges and the permittivity, and pydefect 0.10.1 for the correction", "known_error": "Twenty-nine levels of Ti to Cu, nearly all in tetrahedral semiconductors, were 0.2 eV from measured ones on average, but both in gaps of over 3.5 eV were 0.8 too high; formation energies were 0.5 eV off for Schottky and Frenkel pairs, nearly all in halides, and a like calculation of neutral oxygen vacancies was 0.8 eV off; those tests had no 4d or 5d guest."}, "notes": ["Charges from +2 to −4 were calculated, in a supercell of 84 atoms whose images lie 10.9 Å apart. There, at one mean-value k-point, away from Γ, VASP relaxed 29 defect structures with PBEsol, and then, with r²SCAN, the best at each charge that the defect held. A relaxation stops, often at its first step in the second functional, once it is predicted to gain under 4 meV more in the first or 8 meV in the second, and that gain is counted. One that runs out of steps may have up to 50 meV left. The size correction (after Kumagai and Oba) uses a static permittivity of 4.9 to 8.8 by axis.", "Each charge's spin was chosen at a k-point that splits degenerate levels, and in PBEsol unless another came close there, so a higher one may be the true one. Only the nearest neighbours are listed, so longer bonds may be left out.", "The remaining notes are on the crystal's structure and ground state.", "The gap in r²SCAN is typically 20 to 30% too narrow, by our tests."], "caution": "Some of these results are doubtful; see the notes after them.", "values": {"stable_charges": null, "transition_levels": null, "formation_energy_with_fermi_level_at_valence_band_top_eV": null, "formation_energy_with_fermi_level_in_mid_gap_eV": null}, "structure": {"cell": {"a": 5.469, "b": 13.925, "c": 4.85}, "sites": [["Si", "8b", 0.0971, 0.2023, 0], ["C", "4a", 0, 0, 0.0489], ["N", "8b", 0.0286, 0.0856, 0.0551], ["N", "8b", 0.1257, 0.2281, 0.6543]], "relaxed_in": "r²SCAN", "starting_structure": "a calculated one from the Materials Project"}, "ground_state": {"method": "r²SCAN", "program": "our DFT code", "energy_above_hull_meV_per_atom": 85, "magnetic_order": "none"}, "notes_on_the_results": {"notes": ["The band edges are HSE06's, by our DFT code, 5.8 eV apart. Aligned by the mean electrostatic potential, HSE06's valence-band top lies 0.60 eV below r²SCAN's, and its conduction-band bottom 0.24 eV above r²SCAN's, whose gap is 4.93 eV with the supercell's settings. Unless it is said below, a deep level stays put while those edges move, so its depth changes by that edge's shift.", "The defect's levels aren't settled, since at a charge of +2 a run didn't finish or didn't settle.", "The study goes on without counting those runs of the defect, so none of the numbers below is settled. As the Fermi level rises through the gap, the defect's charge goes from +2 to +1, then 0, then −1, then −2, then −3. (+2/+1) lies 1.52 eV above the valence-band top and 4.25 eV below the conduction-band bottom. (+1/0) lies 2.58 eV above the valence-band top and 3.20 eV below the conduction-band bottom. (0/−1) lies 3.00 eV above the valence-band top and 2.77 eV below the conduction-band bottom. (−1/−2) lies 4.23 eV above the valence-band top and 1.54 eV below the conduction-band bottom. (−2/−3) lies 4.91 eV above the valence-band top and 0.86 eV below the conduction-band bottom.", "At a charge of +2, it has 2 N at 1.72 Å, where C had 2 N at 1.20 Å, and lies 1.2 Å off the site, and 2 N atoms have moved 0.7 to 0.9 Å towards the defect's site. At a charge of +1, with one unpaired electron and 87% of the atoms' spin on one Mo, it has 2 N at 1.74 Å, where C had 2 N at 1.20 Å, and lies 1.0 Å off the site, and 2 N atoms have moved 0.6 to 0.8 Å towards the defect's site. At a charge of 0, with two unpaired electrons and 93% of the atoms' spin on one Mo, it has 2 N at 1.75 Å, where C had 2 N at 1.20 Å, and lies 1.2 Å off the site. At a charge of −1, with one unpaired electron and 89% of the atoms' spin on one Mo, it has 2 N at 1.77 Å and 1 C at 2.09 Å, where C had 2 N at 1.20 Å, and lies 1.2 Å off the site. At a charge of −2, it has 2 N at 1.76 to 1.80 Å and 1 C at 2.14 Å, where C had 2 N at 1.20 Å, and lies 1.3 Å off the site.", "Formation energy, not settled: 4.86 eV with the Fermi level in mid-gap (0.77 eV at the valence-band top and −0.32 eV at the conduction-band bottom), with chemical potentials, counted from the elements at 0 K, of −1.71 eV for Mo and 0.00 eV for C, in equilibrium with elemental C, solid Si₃N₄ from the Materials Project and solid MoSi₂N₄ from our own calculations. By these energies the crystal can't form from N₂ at 1000 K and 1 bar (−1.03 eV for N), so, of the growths that its competing phases allow, the one that needs the least of that gas is taken, whether or not it is the best. Where the energy is below zero, the defect would form until it had moved the Fermi level. These energies put the crystal 82 meV per atom above its competing phases of other formulas, so it is taken as level with them, which narrows the chemical potentials' range or fixes them.", "At a charge of −1 the defect can capture a hole from the valence-band top, which frees 3.00 eV. Its luminescence isn't settled, since its levels aren't, so these numbers are only for information. The atoms then move, by 6.7 amu^½ Å in mass-weighted distance, and give 1.23 eV to phonons, so the emission peaks at 1.77 eV. Of that relaxation, 0.25 eV is the correction for the cell's size, mostly for the ions' polarisation beyond it. The motion and its forces are only those within the cell. By the forces that set off that motion, the phonons' mean energy is 83 meV, and so the Huang–Rhys factor is 15. That makes the band 0.75 eV wide at half its height in the cold, and 0.78 eV at 300 K. The two states' parabolas cross 0.63 eV up, which is the classical barrier to capture without light. Any error in HSE06's gap passes into these energies.", "At a charge of +2 at least one starting structure didn't settle, or rearranged the whole cell, and is left out. Where Mo has a partly filled d or f shell, its levels are less sure, since r²SCAN misplaces such a shell.", "No functional gave this defect settled charges or levels, so there are none to compare.", "Across a series of dopants on C's site in this crystal, r²SCAN, HSE06 and DD-RSH-CAM only partly agree on the trend of the levels that all three give as values. Among 9 dopants, 21 pairs of those levels have the same charges and lie at least 5% of the gap apart in some functional, and all three put 16 of these pairs in the same order. That leaves out any level that one of them doesn't settle, on which they may agree less. On whether a dopant can turn positive, negative, both or neither anywhere in the gap, they agree for 4 of the 6 whose stable charges all three give."]}, "run_times": {"this_property": ["Our DFT code, r²SCAN single point (14 atoms, 75 k-points): 8 s on 4 vCPUs (AMD EPYC).", "Our DFT code, HSE06 single point with band energies (14 atoms, 36 k-points, bands at 5 k-points): 26 s on 16 vCPUs (AMD EPYC).", "Our DFT code, r²SCAN single point with band energies (14 atoms, 144 k-points, bands at 4 k-points): 12 s on 4 vCPUs (AMD EPYC).", "Our DFT code, r²SCAN DFPT Γ-point phonons, permittivity and Born charges with their ground state (14 atoms, 75 k-points, further k-points of its own for the field's response): 12 s on 16 vCPUs (AMD EPYC).", "pydefect, finite-size charge corrections, 28 runs: 2 to 3 s each on 4 vCPUs, summing to 64 s.", "Its runs, timed or not, include those on the perfect crystal, and any on an element, but not those behind its hull of competing phases."]}}